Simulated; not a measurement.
{"subject": "Diffusion of V along the (10-11)[1-210] symmetric tilt boundary of Ru (hcp)", "series": ["Solutes and the host's own atoms diffusing along the (10-11)[1-210] symmetric tilt boundary of Ru (hcp), in which the moving element changes", "Diffusion of V along grain boundaries of Ru (hcp), in which the boundary changes", "Diffusion of V along the (10-11)[1-210] symmetric tilt boundary of metals, in which the host changes"], "method": "Plane-wave PAW r²SCAN, at a cutoff of 450 eV, with no spin–orbit coupling, zero-point energy, tunnelling or entropy. The periodic cell has 140 sites and one defect, 8.3 Å from its images. Its size is fixed, as are the atoms at its second boundary, 14.4 Å away. The perfect crystal's cell has 96 sites, and meshes that are about as dense. A learned potential proposed the defect's forms and the hops between them, some of several atoms at once, within about 4.5 Å of the boundary. An optimiser of ours then relaxed on r²SCAN's forces the forms that might be lowest, and the forms and saddles of the lowest routes, aiming at 0.03 eV/Å, on 6 k-points and with a Gaussian smearing of 0.25 eV. It passed by those of the host's hops that the potential, corrected by the case's DFT results, put about 0.3 eV or more under their route's top. Hops in which atoms pass from site to site in a ring round the cell were left out. Each relaxed hop was traced from end to end, in steps that move no atom by more than about 1 Å, so a short one may have no points but its ends and its top. No frequencies were calculated. Each energy is a single point on 29 k-points, with a search for lower electronic states, extrapolated from a smearing of 0.15 eV. There the program solves a few k-points and interpolates to the rest, and the search's trials take a coarser mesh. The other methods are such single points on r²SCAN's deciding structures, on 29 k-points, scaled to their own volume of Ru: PBEsol (360 eV, lengths × 0.9954) and RPBE (360 eV, lengths × 1.0116). Lengths, charges and moments are r²SCAN's. A route is a chain of hops that carries V on without end, at least partly along the named direction, and its migration barrier is its highest point over that defect's lowest form. A guest and its vacancy or extra atom travel together, within about half the cell's width, so routes on which they part are left out. Each activation energy counts from the lowest state in its own cell, so where the boundary binds the mover it can have a higher one than the crystal and still carry more. An activation energy adds the cost of forming that defect from the lowest state of V in the same cell, with the host's atoms taken from or given to the perfect crystal.", "known_errors": "In random cases without a gap, a second search, twice as hard and on another potential, changed the easiest direction's value by 0.03 eV on average (2% of the mean value), and by over 0.1 eV in 4 of 32, and the other direction's by 0.02 eV on average (1% of the mean value), and by over 0.1 eV in 3 of 32. In tests, mostly of metals' grain boundaries, a new search in a cell of about twice the area changed the easiest direction's value by 0.15 eV on average (8% of the mean value), and by over 0.1 eV in 7 of 12, and the other direction's by 0.13 eV on average (6% of the mean value), and by over 0.1 eV in 3 of 11. One ordered boundary or interface at 0 K isn't a real one, which is more disordered and has many routes.", "lab_check": "This sort missed its lab check, of activation energies in metals. Differences between guests in one metal were off by 0.41 eV, or 148% of their measured size. Differences between metals' self-diffusion were off by 0.50 eV, or 54% of their measured size. Most guests' measurements are of the triple product, which includes segregation, and were compared with the route's top over the guest in the perfect crystal. The median of three of our higher-energy boundaries stood for a polycrystal. Each was taken in its easiest direction, though a real polycrystal needs the harder ones too.", "clean_boundary": {"method": "r²SCAN", "crystal": "hcp", "disorientation_deg": 57.59, "energy_J_m2": 0.591, "excess_volume_A": 0.06, "work_of_separation_J_m2": 5.73, "roomiest_hole_radius_A": 1.89, "roomiest_hole_radius_in_the_bulk_A": 1.89, "repeat_in_coincidence_cells": 1, "found_by": "A search of 1,969 trials on interatomic potentials, ranked by the learned PET-MAD, varied the grains' slide, the boundary's number of atoms and its repeat, at the crystal's composition. r²SCAN relaxed the lowest candidates, and this is the lowest of those that ended soundly, or the simplest that ties with it."}, "in_the_perfect_crystal": [{"defect": "V on a site", "searched": {"PET-MAD": {"starts": 5, "forms": 1}, "r²SCAN": {"forms": 1}}, "forms": [{"form": "A", "V": {"neighbours_A": {"Ru": [2.63, 2.63, 2.63, 2.63, 2.63, 2.63, 2.7, 2.7, 2.7, 2.7, 2.7, 2.71]}, "next_atom_beyond_those_A": 3.78, "Voronoi_volume_A3": 13.4, "from_the_nearest_Ru_site_A": 0.0, "Bader_charge_e": 1.17, "moment_muB": 0.0}, "over_the_lowest_form_eV": {"r²SCAN": 0.0}}], "lowest_form_over_the_lowest_state_of_V_here_eV": {"r²SCAN": 0.0, "PBEsol": 0.0, "RPBE": 0.0}}, {"defect": "V in place of Ru, with one Ru vacancy", "searched": {"PET-MAD": {"starts": 40, "forms": 13, "paths": 42}, "r²SCAN": {"forms": 11, "paths": 2, "further_tops_looked_at": 2}}, "forms": [{"form": "A", "V": {"neighbours_A": {"Ru": [2.61, 2.62, 2.63, 2.64, 2.65, 2.67, 2.68, 2.69, 2.7, 2.71, 2.72, 2.72]}, "next_atom_beyond_those_A": 3.75, "Voronoi_volume_A3": 13.4, "from_the_nearest_Ru_site_A": 0.04, "Bader_charge_e": 1.17, "moment_muB": 0.0}, "emptiest_Ru_site_before_it_was_emptied": {"neighbours_A": {"Ru": [2.64, 2.64, 2.64, 2.64, 2.64, 2.64, 2.7, 2.7, 2.7, 2.7, 2.7, 2.7]}, "next_atom_beyond_those_A": 3.78, "Voronoi_volume_A3": 13.5}, "nearest_atom_to_that_site_now_A": 2.61, "V_to_that_A": 5.02, "over_the_lowest_form_eV": {"r²SCAN": 0.0}}, {"form": "B", "V": {"neighbours_A": {"Ru": [2.63, 2.63, 2.63, 2.63, 2.63, 2.63, 2.7, 2.7, 2.71, 2.71, 2.71, 2.71]}, "next_atom_beyond_those_A": 3.77, "Voronoi_volume_A3": 13.4, "from_the_nearest_Ru_site_A": 0.01, "Bader_charge_e": 1.18, "moment_muB": 0.0}, "emptiest_Ru_site_before_it_was_emptied": {"neighbours_A": {"Ru": [2.64, 2.64, 2.64, 2.64, 2.64, 2.64, 2.7, 2.7, 2.7, 2.7, 2.7, 2.7]}, "next_atom_beyond_those_A": 3.78, "Voronoi_volume_A3": 13.5}, "nearest_atom_to_that_site_now_A": 2.61, "V_to_that_A": 5.41, "over_the_lowest_form_eV": {"r²SCAN": 0.06}}, {"form": "C", "V": {"neighbours_A": {"Ru": [2.6, 2.61, 2.63, 2.64, 2.65, 2.66, 2.66, 2.7, 2.71, 2.73, 2.74]}, "next_atom_beyond_those_A": 3.74, "Voronoi_volume_A3": 14.5, "from_the_nearest_Ru_site_A": 0.05, "Bader_charge_e": 1.15, "moment_muB": 0.0}, "emptiest_Ru_site_before_it_was_emptied": {"neighbours_A": {"Ru": [2.64, 2.64, 2.64, 2.64, 2.64, 2.64, 2.7, 2.7, 2.7, 2.7, 2.7, 2.7]}, "next_atom_beyond_those_A": 3.78, "Voronoi_volume_A3": 13.5}, "nearest_atom_to_that_site_now_A": 2.59, "V_to_that_A": 2.59, "over_the_lowest_form_eV": {"r²SCAN": 0.09}}, {"form": "D", "V": {"neighbours_A": {"Ru": [2.6, 2.6, 2.64, 2.64, 2.64, 2.64, 2.65, 2.7, 2.72, 2.76, 2.78]}, "next_atom_beyond_those_A": 3.72, "Voronoi_volume_A3": 14.5, "from_the_nearest_Ru_site_A": 0.07, "Bader_charge_e": 1.15, "moment_muB": 0.0}, "emptiest_Ru_site_before_it_was_emptied": {"neighbours_A": {"Ru": [2.64, 2.64, 2.64, 2.64, 2.64, 2.64, 2.7, 2.7, 2.7, 2.7, 2.7, 2.7]}, "next_atom_beyond_those_A": 3.78, "Voronoi_volume_A3": 13.5}, "nearest_atom_to_that_site_now_A": 2.6, "V_to_that_A": 2.65, "over_the_lowest_form_eV": {"r²SCAN": 0.17}}], "lowest_form_over_the_lowest_state_of_V_here_eV": {"r²SCAN": 2.81, "PBEsol": 3.03, "RPBE": 2.64}, "main_hops": [{"hop": 1, "between_forms": ["C", "C"], "atoms_that_move_A": [["V", 2.54]], "V_at_the_top": {"neighbours_A": {"Ru": [2.4, 2.4, 2.4, 2.4]}, "next_atom_beyond_those_A": 2.98, "Voronoi_volume_A3": 16.9, "Bader_charge_e": 1.16, "moment_muB": -0.0}, "top_over_its_two_ends_eV": {"r²SCAN": [1.11, 1.11]}, "top_over_the_lowest_form_eV": {"r²SCAN": 1.2}}, {"hop": 2, "between_forms": ["C", "D"], "atoms_that_move_A": [["Ru", 2.58]], "Ru_at_the_top": {"neighbours_A": {"V": [2.3], "Ru": [2.43, 2.49, 2.59, 2.83, 2.88]}, "next_atom_beyond_those_A": 3.08, "Voronoi_volume_A3": 17.1, "Bader_charge_e": -0.11, "moment_muB": -0.0}, "top_over_its_two_ends_eV": {"r²SCAN": [2.06, 1.99]}, "top_over_the_lowest_form_eV": {"r²SCAN": 2.15}}], "lowest_route_in_any_direction": {"hops_in_a_repeat": 6, "repeat_A": 4.26, "highest_hop": 2, "migration_barrier_eV": {"r²SCAN": 2.15, "PBEsol": 2.22, "RPBE": 2.0}}}, {"defect": "V as an interstitial, or on a site beside an interstitial Ru atom", "not_calculated": "The learned potential put this defect's forms, and any routes that it found, over 1 eV above another's."}], "at_the_boundary": [{"defect": "V on a site", "searched": {"PET-MAD": {"starts": 22, "forms": 6}, "r²SCAN": {"forms": 3}}, "forms": [{"form": "A", "V": {"height_A": 0.0, "neighbours_A": {"Ru": [2.47, 2.47, 2.58, 2.58, 2.62, 2.62, 2.62, 2.62, 2.64, 2.7, 2.7]}, "next_atom_beyond_those_A": 3.69, "Voronoi_volume_A3": 12.8, "from_the_nearest_Ru_site_A": 0.0, "Bader_charge_e": 1.15, "moment_muB": 0.0}, "over_the_lowest_form_eV": {"r²SCAN": 0.0}}], "lowest_form_over_the_lowest_state_of_V_here_eV": {"r²SCAN": 0.0, "PBEsol": 0.0, "RPBE": 0.0}}, {"defect": "V in place of Ru, with one Ru vacancy", "searched": {"PET-MAD": {"starts": 134, "forms": 109, "paths": 310}, "r²SCAN": {"forms": 12, "paths": 7, "further_tops_looked_at": 6}}, "forms": [{"form": "A", "V": {"height_A": 0.0, "neighbours_A": {"Ru": [2.47, 2.47, 2.57, 2.58, 2.58, 2.63, 2.63, 2.63, 2.64, 2.69, 2.78]}, "next_atom_beyond_those_A": 3.65, "Voronoi_volume_A3": 12.8, "from_the_nearest_Ru_site_A": 0.05, "Bader_charge_e": 1.16, "moment_muB": 0.0}, "emptiest_Ru_site_before_it_was_emptied": {"height_A": 0.0, "neighbours_A": {"Ru": [2.53, 2.53, 2.61, 2.61, 2.61, 2.61, 2.62, 2.62, 2.62, 2.7, 2.7]}, "next_atom_beyond_those_A": 3.7, "Voronoi_volume_A3": 13.0}, "nearest_atom_to_that_site_now_A": 2.41, "V_to_that_A": 5.05, "over_the_lowest_form_eV": {"r²SCAN": 0.0}}, {"form": "B", "V": {"height_A": 2.23, "neighbours_A": {"Ru": [2.45, 2.58, 2.6, 2.64, 2.68, 2.7, 2.7, 2.7, 2.72, 2.72, 2.87, 2.87]}, "next_atom_beyond_those_A": 3.66, "Voronoi_volume_A3": 13.6, "from_the_nearest_Ru_site_A": 0.05, "Bader_charge_e": 1.16, "moment_muB": 0.0}, "emptiest_Ru_site_before_it_was_emptied": {"height_A": 0.0, "neighbours_A": {"Ru": [2.53, 2.53, 2.61, 2.61, 2.61, 2.61, 2.62, 2.62, 2.62, 2.7, 2.7]}, "next_atom_beyond_those_A": 3.7, "Voronoi_volume_A3": 13.0}, "nearest_atom_to_that_site_now_A": 2.4, "V_to_that_A": 3.66, "over_the_lowest_form_eV": {"r²SCAN": 0.28}}, {"form": "C", "V": {"height_A": 0.0, "neighbours_A": {"Ru": [2.6, 2.61, 2.68, 2.69, 2.71, 2.71, 2.71, 2.71, 2.87, 2.87, 2.87, 2.87]}, "next_atom_beyond_those_A": 3.75, "Voronoi_volume_A3": 15.0, "from_the_nearest_Ru_site_A": 0.02, "Bader_charge_e": 1.16, "moment_muB": 0.0}, "emptiest_Ru_site_before_it_was_emptied": {"height_A": 0.0, "neighbours_A": {"Ru": [2.53, 2.53, 2.61, 2.61, 2.61, 2.61, 2.62, 2.62, 2.62, 2.7, 2.7]}, "next_atom_beyond_those_A": 3.7, "Voronoi_volume_A3": 13.0}, "nearest_atom_to_that_site_now_A": 2.41, "V_to_that_A": 2.65, "over_the_lowest_form_eV": {"r²SCAN": 0.43}}, {"form": "D", "V": {"height_A": 2.28, "neighbours_A": {"Ru": [2.45, 2.56, 2.6, 2.6, 2.65, 2.71, 2.72, 2.74, 2.74, 2.91, 2.95]}, "next_atom_beyond_those_A": 3.56, "Voronoi_volume_A3": 14.9, "from_the_nearest_Ru_site_A": 0.04, "Bader_charge_e": 1.17, "moment_muB": 0.0}, "emptiest_Ru_site_before_it_was_emptied": {"height_A": 2.28, "neighbours_A": {"Ru": [2.53, 2.61, 2.63, 2.63, 2.68, 2.68, 2.68, 2.68, 2.7, 2.7, 2.89, 2.89]}, "next_atom_beyond_those_A": 3.7, "Voronoi_volume_A3": 13.7}, "nearest_atom_to_that_site_now_A": 2.38, "V_to_that_A": 2.67, "over_the_lowest_form_eV": {"r²SCAN": 0.72}}, {"form": "E", "V": {"height_A": 0.0, "neighbours_A": {"Ru": [2.51, 2.52, 2.56, 2.56, 2.56, 2.57, 2.69, 2.69, 2.69, 2.69]}, "next_atom_beyond_those_A": 3.7, "Voronoi_volume_A3": 14.3, "from_the_nearest_Ru_site_A": 0.1, "Bader_charge_e": 1.14, "moment_muB": 0.0}, "emptiest_Ru_site_before_it_was_emptied": {"height_A": 0.0, "neighbours_A": {"Ru": [2.62, 2.62, 2.62, 2.7, 2.7, 2.72, 2.72, 2.72, 2.72, 2.89, 2.89, 2.89, 2.89]}, "next_atom_beyond_those_A": 3.77, "Voronoi_volume_A3": 14.1}, "nearest_atom_to_that_site_now_A": 2.52, "V_to_that_A": 2.52, "over_the_lowest_form_eV": {"r²SCAN": 1.1}}], "lowest_form_over_the_lowest_state_of_V_here_eV": {"r²SCAN": 1.82, "PBEsol": 2.0, "RPBE": 1.73}, "main_hops": [{"hop": 1, "between_forms": ["D", "D"], "atoms_that_move_A": [["V", 2.63]], "V_at_the_top": {"height_A": 2.09, "neighbours_A": {"Ru": [2.4, 2.5, 2.52, 2.52, 2.63, 2.64, 2.75, 2.76]}, "next_atom_beyond_those_A": 3.51, "Voronoi_volume_A3": 16.4, "Bader_charge_e": 1.16, "moment_muB": -0.0}, "top_over_its_two_ends_eV": {"r²SCAN": [1.0, 1.0]}, "top_over_the_lowest_form_eV": {"r²SCAN": 1.72}}, {"hop": 2, "between_forms": ["C", "E"], "atoms_that_move_A": [["V", 2.54]], "V_at_the_top": {"height_A": 0.0, "neighbours_A": {"Ru": [2.41, 2.41, 2.41, 2.41]}, "next_atom_beyond_those_A": 2.91, "Voronoi_volume_A3": 16.8, "Bader_charge_e": 1.15, "moment_muB": 0.0}, "top_over_its_two_ends_eV": {"r²SCAN": [1.36, 0.68]}, "top_over_the_lowest_form_eV": {"r²SCAN": 1.78}}, {"hop": 3, "between_forms": ["D", "B"], "atoms_that_move_A": [["Ru", 2.25]], "Ru_at_the_top": {"height_A": 1.01, "neighbours_A": {"Ru": [2.51, 2.52, 2.54, 2.54]}, "next_atom_beyond_those_A": 2.85, "Voronoi_volume_A3": 16.9, "Bader_charge_e": -0.01, "moment_muB": 0.47}, "top_over_its_two_ends_eV": {"r²SCAN": [1.34, 1.78]}, "top_over_the_lowest_form_eV": {"r²SCAN": 2.07}}, {"hop": 4, "between_forms": ["C", "one that isn't listed"], "atoms_that_move_A": [["Ru", 2.48]], "Ru_at_the_top": {"height_A": 0.75, "neighbours_A": {"V": [2.32], "Ru": [2.42, 2.47, 2.56, 2.72, 2.81]}, "next_atom_beyond_those_A": 3.06, "Voronoi_volume_A3": 16.6, "Bader_charge_e": -0.11, "moment_muB": -0.0}, "top_over_the_lowest_form_eV": {"r²SCAN": 2.46}}, {"hop": 5, "between_forms": ["A", "E"], "atoms_that_move_A": [["Ru", 2.52]], "Ru_at_the_top": {"height_A": 0.0, "neighbours_A": {"Ru": [2.37, 2.45, 2.45, 2.52, 2.84, 2.84, 2.99, 2.99]}, "next_atom_beyond_those_A": 3.4, "Voronoi_volume_A3": 17.1, "Bader_charge_e": 0.08, "moment_muB": -0.0}, "top_over_its_two_ends_eV": {"r²SCAN": [2.55, 1.45]}, "top_over_the_lowest_form_eV": {"r²SCAN": 2.55}}], "lowest_route_along_[1-210]": {"hops_in_a_repeat": 5, "repeat_A": {"[1-210]": 2.7, "[10-1-2]": 0.0}, "highest_hop": 3, "migration_barrier_eV": {"r²SCAN": 2.07, "PBEsol": 2.09, "RPBE": 1.87}}, "lowest_route_along_[10-1-2]": {"hops_in_a_repeat": 10, "repeat_A": {"[1-210]": 1.35, "[10-1-2]": 4.86}, "highest_hop": 5, "migration_barrier_eV": {"r²SCAN": 2.55, "PBEsol": 2.64, "RPBE": 2.34}}}, {"defect": "V as an interstitial, or on a site beside an interstitial Ru atom", "not_calculated": "The learned potential put this defect's forms, and any routes that it found, over 1 eV above another's."}], "result": {"in the perfect crystal": {"carried_in_r²SCAN_by": "V in place of Ru, with one Ru vacancy", "activation_energy_eV": {"r²SCAN": 4.96, "PBEsol": 5.25, "RPBE": 4.64}}, "along [1-210]": {"carried_in_r²SCAN_by": "V in place of Ru, with one Ru vacancy", "activation_energy_eV": {"r²SCAN": 3.89, "PBEsol": 4.08, "RPBE": 3.6}}, "along [10-1-2]": {"carried_in_r²SCAN_by": "V in place of Ru, with one Ru vacancy", "activation_energy_eV": {"r²SCAN": 4.37, "PBEsol": 4.63, "RPBE": 4.07}}, "segregation_energy_eV_negative_if_bound": {"r²SCAN": -0.2, "PBEsol": -0.19, "RPBE": -0.16}, "easiest_top_over_the_lowest_state_in_the_perfect_crystal_eV": {"r²SCAN": 3.69, "PBEsol": 3.89, "RPBE": 3.43}, "easiest_direction_less_the_perfect_crystal_eV": {"r²SCAN": -1.07, "PBEsol": -1.17, "RPBE": -1.04}, "agreement": "The methods agree on the sign. In r²SCAN, PBEsol and RPBE the activation energy is lower along the boundary. They span 0.13 eV, or 11% of the largest.", "with_the_segregation_energy_counted": {"about": "That difference plus the segregation energy is the change in the activation energy of the flux of V, while it's dilute and in equilibrium with the perfect crystal. A strongly bound one soon fills its sites, and then gains less.", "easiest_direction_less_the_perfect_crystal_eV": {"r²SCAN": -1.27, "PBEsol": -1.36, "RPBE": -1.21}, "agreement": "The methods agree on the sign. In r²SCAN, PBEsol and RPBE that flux has a lower activation energy along the boundary. They span 0.15 eV, or 11% of the largest."}, "log10_rates": {"about": "The common logarithm of (kT/h) exp(−E/kT), per second, with that activation energy as E. The prefactor is assumed, and entropies and correlation are left out, so it may be off by a few powers of ten.", "at_100_C": {"easiest direction": {"r²SCAN": -39.6, "PBEsol": -42.2, "RPBE": -35.7, "spread": 6.5}, "perfect crystal": {"r²SCAN": -54.1, "PBEsol": -58.0, "RPBE": -49.8, "spread": 8.2}}, "at_400_C": {"easiest direction": {"r²SCAN": -16.0, "PBEsol": -17.4, "RPBE": -13.8, "spread": 3.6}, "perfect crystal": {"r²SCAN": -24.0, "PBEsol": -26.2, "RPBE": -21.6, "spread": 4.6}}}}, "structures": {"of": "V in place of Ru, with one Ru vacancy, at the boundary, relaxed in r²SCAN", "cell_A": [[6.7603, -4.8633, 0.0], [6.7603, 4.8633, 0.0], [0.0, 0.0, 28.8611]], "boundary_at_z_A": 14.43, "symbols": "Ru Ru Ru Ru Ru Ru Ru Ru Ru Ru Ru Ru Ru Ru Ru Ru Ru Ru Ru Ru Ru Ru Ru Ru Ru Ru Ru Ru Ru Ru Ru Ru Ru Ru Ru Ru Ru Ru Ru Ru Ru Ru Ru Ru Ru Ru Ru Ru Ru Ru Ru Ru Ru Ru Ru Ru Ru Ru Ru Ru Ru Ru Ru Ru Ru Ru Ru Ru Ru Ru Ru Ru Ru Ru Ru Ru Ru Ru Ru Ru Ru Ru Ru Ru Ru Ru Ru Ru Ru Ru Ru Ru Ru Ru Ru Ru Ru Ru Ru Ru Ru Ru Ru Ru Ru Ru Ru Ru Ru Ru Ru Ru Ru Ru Ru Ru Ru Ru Ru Ru Ru Ru Ru Ru Ru Ru Ru Ru Ru Ru Ru Ru Ru Ru Ru Ru Ru Ru V", "lowest_form_A": [[2.03, 2.2, 0.0], [0.68, 4.43, 0.0], [0.68, 0.77, 1.88], [0.68, 0.77, 26.98], [4.73, 2.2, 0.0], [3.38, 4.43, 0.0], [3.38, 0.77, 1.88], [3.38, 0.77, 26.98], [7.44, 2.2, 0.0], [6.08, 4.43, 0.0], [6.08, 0.77, 1.88], [6.08, 0.77, 26.98], [10.14, 2.2, 0.0], [8.79, 4.43, 0.0], [8.79, 0.77, 1.88], [8.79, 0.77, 26.98], [12.84, 2.2, 0.0], [11.49, 4.43, 0.0], [11.49, 0.77, 1.88], [11.49, 0.77, 26.98], [0.68, 3.35, 2.28], [2.03, 1.85, 3.98], [-0.68, 4.47, 4.31], [0.68, 2.98, 6.03], [2.03, 0.74, 6.38], [-0.68, 4.11, 8.07], [0.67, 1.87, 8.43], [2.02, 0.38, 10.16], [-0.68, 3.0, 10.47], [0.67, 1.5, 12.21], [0.66, 4.08, 12.57], [-0.67, 2.65, 14.43], [0.66, 4.09, 16.29], [0.67, 1.5, 16.65], [-0.68, 3.0, 18.39], [2.02, 0.38, 18.7], [0.67, 1.87, 20.43], [-0.68, 4.11, 20.79], [2.03, 0.74, 22.48], [0.68, 2.98, 22.83], [-0.68, 4.47, 24.56], [2.03, 1.85, 24.88], [0.68, 3.34, 26.58], [3.38, 3.34, 2.28], [4.73, 1.85, 3.98], [2.03, 4.47, 4.31], [3.38, 2.98, 6.04], [4.73, 0.74, 6.38], [2.03, 4.11, 8.09], [3.38, 1.87, 8.44], [4.74, 0.38, 10.15], [2.01, 3.01, 10.5], [3.38, 1.49, 12.17], [3.38, 4.1, 12.54], [1.99, 2.65, 14.43], [3.42, 0.42, 14.43], [3.38, 4.1, 16.32], [3.38, 1.49, 16.69], [2.01, 3.01, 18.36], [4.74, 0.38, 18.71], [3.38, 1.87, 20.42], [2.03, 4.11, 20.77], [4.73, 0.74, 22.48], [3.38, 2.98, 22.83], [2.03, 4.47, 24.56], [4.73, 1.85, 24.88], [3.38, 3.34, 26.58], [6.08, 3.35, 2.28], [7.44, 1.86, 3.98], [4.73, 4.47, 4.31], [6.08, 2.98, 6.03], [7.44, 0.74, 6.38], [4.73, 4.11, 8.09], [6.08, 1.86, 8.44], [7.43, 0.38, 10.16], [4.74, 2.98, 10.5], [6.08, 1.5, 12.28], [6.07, 4.08, 12.57], [4.81, 2.65, 14.43], [6.07, 4.08, 16.29], [6.08, 1.5, 16.58], [4.74, 2.98, 18.37], [7.43, 0.38, 18.7], [6.08, 1.86, 20.42], [4.73, 4.11, 20.77], [7.44, 0.74, 22.48], [6.08, 2.98, 22.83], [4.73, 4.47, 24.56], [7.44, 1.86, 24.88], [6.08, 3.34, 26.58], [8.79, 3.34, 2.28], [10.14, 1.85, 3.99], [7.44, 4.47, 4.31], [8.79, 2.98, 6.03], [10.14, 0.74, 6.38], [7.44, 4.11, 8.09], [8.78, 1.87, 8.44], [10.14, 0.37, 10.15], [7.42, 2.98, 10.5], [8.78, 1.5, 12.18], [8.79, 4.09, 12.55], [7.38, 2.65, 14.43], [8.75, 0.42, 14.43], [8.79, 4.09, 16.31], [8.78, 1.5, 16.68], [7.42, 2.98, 18.36], [10.14, 0.37, 18.71], [8.78, 1.87, 20.43], [7.44, 4.11, 20.77], [10.14, 0.74, 22.48], [8.79, 2.98, 22.83], [7.44, 4.47, 24.56], [10.14, 1.85, 24.88], [8.79, 3.34, 26.58], [11.49, 3.34, 2.28], [12.84, 1.86, 3.99], [10.14, 4.47, 4.31], [11.49, 2.98, 6.03], [12.84, 0.74, 6.38], [10.14, 4.11, 8.1], [11.49, 1.87, 8.44], [12.84, 0.38, 10.15], [10.15, 3.0, 10.5], [11.5, 1.5, 12.17], [11.5, 4.09, 12.56], [10.15, 2.68, 14.43], [11.47, 0.41, 14.43], [11.5, 4.09, 16.3], [11.5, 1.5, 16.69], [10.15, 3.0, 18.36], [12.84, 0.38, 18.71], [11.49, 1.87, 20.43], [10.14, 4.11, 20.76], [12.84, 0.74, 22.48], [11.49, 2.98, 22.83], [10.14, 4.47, 24.56], [12.84, 1.86, 24.87], [11.49, 3.34, 26.58], [0.72, 0.42, 14.43]], "top_of_the_easiest_route_A": [[2.03, 2.2, 0.0], [0.68, 4.43, 0.0], [0.68, 0.77, 1.88], [0.68, 0.77, 26.98], [4.73, 2.2, 0.0], [3.38, 4.43, 0.0], [3.38, 0.77, 1.88], [3.38, 0.77, 26.98], [7.44, 2.2, 0.0], [6.08, 4.43, 0.0], [6.08, 0.77, 1.88], [6.08, 0.77, 26.98], [10.14, 2.2, 0.0], [8.79, 4.43, 0.0], [8.79, 0.77, 1.88], [8.79, 0.77, 26.98], [12.84, 2.2, 0.0], [11.49, 4.43, 0.0], [11.49, 0.77, 1.88], [11.49, 0.77, 26.98], [0.67, 3.34, 2.28], [2.02, 1.84, 3.98], [-0.68, 4.46, 4.3], [0.67, 2.96, 6.03], [2.02, 0.73, 6.37], [-0.7, 4.09, 8.1], [0.67, 1.84, 8.43], [2.02, 0.35, 10.15], [-0.68, 2.94, 10.49], [0.67, 4.05, 12.56], [-0.67, 2.69, 14.46], [0.76, 0.46, 14.36], [0.65, 4.16, 16.33], [0.69, 1.54, 16.68], [-0.69, 3.05, 18.37], [2.04, 0.42, 18.71], [0.68, 1.9, 20.43], [-0.68, 4.14, 20.77], [2.02, 0.76, 22.49], [0.68, 3.0, 22.83], [-0.68, 4.49, 24.56], [2.03, 1.87, 24.88], [0.68, 3.35, 26.58], [3.38, 3.34, 2.28], [4.73, 1.84, 3.98], [2.03, 4.46, 4.31], [3.38, 2.96, 6.03], [4.73, 0.73, 6.37], [2.02, 4.08, 8.08], [3.37, 1.84, 8.43], [4.72, 0.35, 10.13], [2.05, 2.95, 10.48], [3.37, 3.87, 12.59], [1.98, 2.79, 14.55], [3.4, 1.01, 13.42], [3.38, 4.15, 16.32], [3.38, 1.52, 16.56], [2.04, 3.01, 18.37], [4.72, 0.42, 18.71], [3.38, 1.89, 20.43], [2.03, 4.14, 20.78], [4.73, 0.76, 22.49], [3.38, 3.0, 22.83], [2.03, 4.49, 24.56], [4.73, 1.87, 24.88], [3.38, 3.35, 26.58], [6.08, 3.34, 2.28], [7.44, 1.84, 3.98], [4.73, 4.46, 4.3], [6.08, 2.96, 6.03], [7.43, 0.72, 6.38], [4.73, 4.08, 8.09], [6.08, 1.84, 8.42], [7.43, 0.33, 10.15], [4.7, 2.96, 10.48], [6.03, 1.47, 12.15], [6.08, 4.06, 12.55], [4.77, 2.79, 14.55], [6.01, 0.44, 14.41], [6.11, 4.17, 16.33], [6.08, 1.54, 16.69], [4.72, 3.02, 18.36], [7.44, 0.42, 18.72], [6.08, 1.9, 20.43], [4.73, 4.14, 20.78], [7.44, 0.76, 22.48], [6.08, 3.0, 22.83], [4.73, 4.48, 24.56], [7.44, 1.87, 24.88], [6.08, 3.35, 26.58], [8.79, 3.34, 2.28], [10.14, 1.84, 3.99], [7.43, 4.46, 4.3], [8.78, 2.96, 6.02], [10.14, 0.71, 6.38], [7.45, 4.08, 8.1], [8.79, 1.83, 8.43], [10.14, 0.33, 10.17], [7.44, 2.96, 10.48], [8.78, 1.44, 12.13], [8.75, 3.96, 12.53], [7.42, 2.7, 14.44], [8.78, 0.47, 14.42], [8.8, 4.13, 16.31], [8.79, 1.55, 16.7], [7.45, 3.05, 18.37], [10.14, 0.41, 18.72], [8.79, 1.9, 20.44], [7.44, 4.14, 20.77], [10.14, 0.76, 22.48], [8.79, 3.0, 22.84], [7.44, 4.49, 24.56], [10.14, 1.87, 24.88], [8.79, 3.35, 26.58], [11.49, 3.34, 2.28], [12.84, 1.84, 3.98], [10.14, 4.46, 4.3], [11.49, 2.97, 6.03], [12.84, 0.72, 6.38], [10.14, 4.08, 8.07], [11.49, 1.83, 8.43], [12.84, 0.33, 10.14], [10.14, 2.97, 10.46], [11.48, 1.44, 12.15], [11.53, 3.96, 12.53], [10.14, 2.72, 14.42], [11.5, 0.46, 14.41], [11.49, 4.13, 16.31], [11.49, 1.55, 16.7], [10.14, 3.03, 18.39], [12.84, 0.42, 18.72], [11.49, 1.9, 20.44], [10.14, 4.14, 20.78], [12.84, 0.76, 22.48], [11.49, 3.0, 22.84], [10.14, 4.49, 24.56], [12.84, 1.87, 24.88], [11.49, 3.35, 26.58], [0.75, 1.51, 12.17]]}, "run_times": ["search for forms and paths on the learned potential PET-MAD, 13 runs (95 to 140 atoms): 2 to 2,240 s each on 8 vCPUs (AMD EPYC, Intel Xeon).", "search for forms and paths on the learned potential PET-MAD, 2 runs (139 to 141 atoms): 911 to 2,584 s each on 16 vCPUs (AMD EPYC).", "force constants on the learned potential PET-MAD, from which DFT's optimiser starts, 11 runs (139 to 140 atoms): 36 to 108 s each on 8 vCPUs (AMD EPYC, Intel Xeon).", "r²SCAN relaxations of forms, paths and saddles in the DFT code, 13 runs (139 to 140 atoms): 20 to 107 s each on one H100.", "r²SCAN single point, with a search for lower electronic states, in the DFT code, 18 runs (95 to 140 atoms): 24 to 57 s each on one H100.", "PBEsol stresses of the perfect crystal, for its lattice, in the DFT code (2 atoms): 13 s on 16 vCPUs (AMD EPYC).", "PBEsol single point, with a search for lower electronic states, in the DFT code, 7 runs (95 to 140 atoms): 18 to 27 s each on one H100.", "RPBE stresses of the perfect crystal, for its lattice, in the DFT code (2 atoms): 13 s on 16 vCPUs (AMD EPYC).", "RPBE single point, with a search for lower electronic states, in the DFT code, 7 runs (95 to 140 atoms): 17 to 32 s each on one H100.", "r²SCAN single point, with a search for lower electronic states, in the DFT code (140 atoms): 725 s on 16 vCPUs (AMD EPYC).", "PBEsol single point, with a search for lower electronic states, in the DFT code (140 atoms): 348 s on 16 vCPUs (AMD EPYC).", "RPBE single point, with a search for lower electronic states, in the DFT code (140 atoms): 343 s on 16 vCPUs (AMD EPYC).", "r²SCAN relaxations of forms, paths and saddles in the DFT code, 12 runs (95 to 96 atoms): 526 to 2,157 s each on 8 vCPUs (AMD EPYC 9755).", "r²SCAN relaxations of forms, paths and saddles in the DFT code, in which at least one calculation stopped for want of memory: 2,086 s on 8 vCPUs (AMD EPYC 9755).", "r²SCAN relaxations of forms, paths and saddles in the DFT code (95 atoms): 1,070 s on 16 vCPUs (AMD EPYC 9755).", "r²SCAN single point, with a search for lower electronic states, in the DFT code (96 atoms): 676 s on 8 vCPUs (AMD EPYC).", "PBEsol single point, with a search for lower electronic states, in the DFT code (96 atoms): 238 s on 8 vCPUs (AMD EPYC).", "RPBE single point, with a search for lower electronic states, in the DFT code (96 atoms): 251 s on 8 vCPUs (AMD EPYC)."]}